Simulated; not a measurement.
{"formula": "TmMoO4F", "space_group": "C2/m", "property": "point defect", "of": {"defect": "O on F's site"}, "method": {"name": "HSE06 supercell at one k-point, with the atoms held where r²SCAN left them after a search in PBEsol, and corrected for its size", "program": "VASP 6.6.1, with our DFT code for the band gap and the permittivities, and pydefect 0.10.1 for the correction"}, "notes": ["Only the nearest neighbours are listed, so longer bonds may be left out.", "The remaining notes are on the crystal's structure and ground state.", "Tm is calculated as trivalent, with its 4f electrons held in the core, so their moment and levels are left out. Its PAW file is pslibrary's, regenerated with an added f projector that was set by agreement with VASP.", "Tm's empty 4f level may really lie below the conduction band, and narrow the gap.", "The gap in r²SCAN is usually too narrow, unless a real 4f level lies inside it."], "caution": "Some of these results are doubtful; see the notes after them.", "structure": {"cell": {"a": 9.344, "b": 7.185, "c": 6.868, "beta": 108.5}, "sites": [["Tm", "4i", 0.2017, 0, 0.1052], ["Mo", "4i", 0.3475, 0, 0.7195], ["O", "4i", 0.2605, 0, 0.4548], ["O", "4i", 0.4563, 0, 0.2215], ["O", "8j", 0.2094, 0.3082, 0.158], ["F", "4i", 0.0128, 0, 0.8287]], "relaxed_in": "r²SCAN", "starting_structure": "a calculated one from the Open Quantum Materials Database"}, "values": {"host_band_gap_eV": 5.22, "stable_charges": [2, 1, 0, -1], "transition_levels": [{"charges": "+2/+1", "above_valence_band_eV": 0.61, "below_conduction_band_eV": 4.6}, {"charges": "+1/0", "above_valence_band_eV": 2.53, "below_conduction_band_eV": 2.69}, {"charges": "0/-1", "above_valence_band_eV": 3.0, "below_conduction_band_eV": 2.22}]}, "ground_state": {"method": "r²SCAN", "program": "our DFT code", "energy_above_hull_meV_per_atom": 28, "magnetic_order_without_4f_moments": "none"}, "notes_on_the_results": {"notes": ["Charges from +3 to −1 were calculated, in a supercell of 56 atoms whose images lie 9.7 Å apart. There, at one mean-value k-point, away from Γ, VASP relaxed about 26 defect structures with PBEsol, and then, with r²SCAN, the best at each charge that the defect held. A relaxation stops, often at its first step in the second functional, once it is predicted to gain under 4 meV more in the first or 8 meV in the second, and that gain is counted. One that runs out of steps may have up to 50 meV left. The size correction (after Kumagai and Oba) uses a static permittivity of 7.5 to 9.8 by axis.", "VASP then ran HSE06 on four of the defect's structures and on the perfect cell, with the atoms held. Those are the states that were stable in r²SCAN or might become so, and the hybrid hasn't tested any other charge. The valence-band top is the perfect cell's highest level, moved by r²SCAN's step from its k-point to the true top, and the gap of 5.2 eV is HSE06's by our DFT code. The 4f electrons of Tm are held in the core, so any band edge, level or trapping that they would bring is left out.", "As the Fermi level rises through the gap, the defect's charge goes from +2 to +1, then 0, then −1. (+2/+1) lies 0.61 eV above the valence-band top and 4.60 eV below the conduction-band bottom. (+1/0) lies 2.53 eV above the valence-band top and 2.69 eV below the conduction-band bottom. (0/−1) lies 3.00 eV above the valence-band top and 2.22 eV below the conduction-band bottom.", "At a charge of −1, it has 2 Tm at 2.03 Å and 1 F at 2.57 Å, where F had 2 Tm at 2.14 to 2.19 Å and 1 F at 2.44 Å. At a charge of 0, with one unpaired electron and 86% of the atoms' spin on one O, it has 2 Tm at 2.17 Å and 1 F at 2.21 Å, where F had 2 Tm at 2.14 to 2.19 Å and 1 F at 2.44 Å. At a charge of +1, it has 1 O at 1.50 Å and 1 Tm at 2.34 Å, where F had 2 Tm at 2.14 to 2.19 Å and 1 F at 2.44 Å (of which 1 Tm is now 4.29 Å away and 1 F is now 2.93 Å away), and lies 1.9 Å off the site, and one F atom has moved 1.0 Å towards the defect's site. At a charge of +2, with one unpaired electron and 77% of the atoms' spin on one O, it has 1 O at 1.38 Å, where F had 2 Tm at 2.14 to 2.19 Å and 1 F at 2.44 Å (of which 2 Tm are now 3.13 to 3.60 Å away and 1 F is now 2.91 Å away), and lies 1.4 Å off the site, and one F atom has moved 0.9 Å towards the defect's site.", "At a charge of +2, HSE06 leaves a force of 2.2 eV/Å, net of any in the perfect cell, on an atom, so that state might gain up to some tenths of an eV by relaxing.", "Where this defect's charge is +2, an atom has left its site, or a carrier lies some way off, so the defect has no clear centre. The size correction's point charge is then put at whichever of several places, among the defect's parts, makes the correction largest. One point charge describes so extended a defect only roughly, so that energy and its levels are less sure.", "In the study in r²SCAN, the last hole at a charge of +2 is bound hardly more deeply, if at all, than one that traps itself in the perfect crystal, which gains 0.87 eV with its self-interaction avoided. So it may belong or pass to the host, and that charge may not be stable. In such a compound of Mo, HSE06's gap may be too wide as well as too narrow, and the levels' depths err with it.", "At positive charges the search also started with this O bonded to a neighbouring atom. Where that left a charge with several likely forms, r²SCAN relaxed each, and chose among them. A lower form that none of the starts leads to isn't ruled out.", "The remaining notes are on the crystal's structure and ground state.", "The crystal lies 28 meV per atom above another structure of this formula, one from the Materials Project in space group P2_1/c."], "on_the_method": {"known_error": "This sort of defect wasn't checked systematically, but donors' levels deeper than 0.1 eV were 0.3 eV from measured ones on average, and anion vacancies' 0.5 eV."}}, "run_times": {"this_property": ["Our DFT code, r²SCAN single point (14 atoms, 48 k-points): 11 s on 4 vCPUs (Intel Xeon).", "Our DFT code, HSE06 single point with band energies (14 atoms, 30 k-points, bands at 3 k-points): 58 s on 16 vCPUs (Intel Xeon).", "Our DFT code, r²SCAN single point with band energies (14 atoms, 105 k-points, bands at 4 k-points): 32 s on 4 vCPUs (Intel Xeon).", "Our DFT code, r²SCAN DFPT Γ-point phonons, permittivity and Born charges with their ground state (14 atoms, 48 k-points): 4.7 min on 16 vCPUs (AMD EPYC).", "pydefect, finite-size charge corrections, 29 runs: 2 to 5 s each on 4 vCPUs, summing to 84 s.", "Its runs, timed or not, include those on the perfect crystal, and the semilocal search for the defect's structures."]}}